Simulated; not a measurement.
{"formula": "Al2O3", "space_group": "C2/m", "property": "band gap's change with temperature", "method": {"name": "the non-adiabatic theory of Allen, Heine and Cardona, with r²SCAN's electrons and harmonic phonons from displaced atoms in a supercell, and a learned potential's thermal expansion", "program": "VASP 6.6.1, with our DFT code for the Born charges, the electronic permittivity and the expansion's effect on the gap; UPET 0.3.1 for the learned potentials; phonopy 4.13.0 to test the phonons; and our own scripts for the force constants, the longest polar waves, Fröhlich's estimate and the expansion", "known_error": "In our tests on tetrahedral group IV, III–V and II–VI semiconductors, 12 slopes near 300 K were typically 12% off measurement, mostly too gentle, and 15 zero-point shifts 40% off (most against the values in Miglio et al., arXiv:2011.12765), mostly too large in size, but other crystals may err far more: in LiH the method missed nearly all of the gap's measured fall from 0 to 300 K."}, "notes": ["Each shift, and each change of the cell, is from the static crystal, whose atoms are at rest. A band edge's shift is positive upward in energy. The edges' wave vectors are the ground state's, and a real or warm crystal may order its valleys otherwise. Excitons, spin–orbit coupling and the phonons' anharmonicity are left out.", "The thermal expansion is by the quasi-harmonic approximation to first order, in the learned potential PET-OMAD, on a structure that the potential relaxed and DFT didn't. Its strains are put on the cell that is given, and DFT gives their effect on the gap.", "Such potentials' expansions are typically 10 to 20% off measurement, and sometimes far more, and they often err on which axis expands more.", "The phonons were calculated in one supercell, of 120 atoms and with one wave vector for its electrons, and interpolated to a mesh of 26×26×16, with a correction for longer polar waves.", "A broadening of the levels by 20 meV leaves the polar phonons' part of the slope unsure by about 20%, and usually too steep.", "Fröhlich's binding, αħω, is what the field of the polar phonons alone would give a carrier at its band edge, and is only for comparison. Its mass is the square of the mean of √m over directions and over the edge's bands, a polar phonon's energy from the edge.", "A band edge's k is in the reciprocal vectors of the cell that is given.", "The gap at 300 K is the ground state's gap plus the shift, so it has that gap's error.", "The remaining notes are on the crystal's structure and ground state.", "A real form can lie above another if it is made at high pressure or temperature. DFT can also misrank two forms, as r²SCAN puts rutile above anatase, and hcp Co above bcc.", "The gap in r²SCAN is typically 20 to 30% too narrow, by our tests."], "structure": {"cell": {"a": 11.809, "b": 2.91, "c": 5.62, "beta": 104.05}, "sites": [["Al", "4i", 0.0904, 0, 0.2957], ["Al", "4i", 0.342, 0, 0.1828], ["O", "4i", 0.1606, 0, 0.6089], ["O", "4i", 0.1735, 0, 0.067], ["O", "4i", 0.4952, 0, 0.7573]], "relaxed_in": "r²SCAN", "starting_structure": "a measured one from the Crystallography Open Database"}, "values": {"slope_at_300_K_meV_per_K": -0.68, "zero_point_shift_meV": -782, "shift_at_300_K_meV": -869, "change_from_0_to_300_K_meV": -87, "band_gap_at_300_K_in_r²SCAN_eV": 4.68, "by_vibrations_at_a_fixed_lattice": {"slope_at_300_K_meV_per_K": -0.52, "zero_point_shift_meV": -691, "shift_at_300_K_meV": -757}, "by_thermal_expansion": {"slope_at_300_K_meV_per_K": -0.16, "zero_point_shift_meV": -91, "shift_at_300_K_meV": -112}, "valence_edge_at_a_fixed_lattice": {"at": "the zone-boundary point k = (1, 0, −0.5)", "slope_at_300_K_meV_per_K": 0.25, "zero_point_shift_meV": 432, "shift_at_300_K_meV": 461}, "conduction_edge_at_a_fixed_lattice": {"at": "Γ", "slope_at_300_K_meV_per_K": -0.27, "zero_point_shift_meV": -259, "shift_at_300_K_meV": -295}, "frohlich_coupling": {"hole": 4.8, "electron": 1.6}, "frohlich_binding_meV": {"hole": 480, "electron": 159}, "frohlich_mass_m_e": {"hole": 3.6, "electron": 0.4}, "mean_electronic_permittivity": 3.0, "mean_static_permittivity": 8.2, "mean_polar_phonon_meV": 99, "mean_phonon_meV": 62, "rms_displacement_along_one_axis_pm": {"O": {"0 K": 4.9, "300 K": 6.3}, "Al": {"0 K": 4.2, "300 K": 5.7}}, "volume_change_in_a_learned_potential_percent": {"0 K": 0.98, "300 K": 1.2}, "axes_change_at_300_K_in_a_learned_potential_percent": {"a": 0.47, "b": 0.45, "c": 0.33}}, "measured": ["Measured: band gap 7.4 eV (θ).", "Measured on Al2O3 (phase not stated): electronic permittivity 3.05.", "Measured on Al2O3 (phase not stated): electronic permittivity 3.13 (square of refractive index).", "Measured on Al2O3 (phase not stated): electronic permittivity 3.1.", "Measured on Al2O3 (R-3c): static permittivity 10 (substrate, at 10 GHz).", "Measured on Al2O3 (phase not stated): static permittivity 9.", "Measured on Al2O3 (phase not stated): static permittivity 9.8 (ceramic)."], "ground_state": {"method": "r²SCAN", "program": "our DFT code", "energy_above_hull_meV_per_atom": 21, "band_gap_eV": 5.55, "magnetic_order": "none"}, "notes_on_the_results": {"notes": ["A second learned potential, PET-MAD, gives its own expansion, likewise of a structure that it relaxed, which moves the gap by −88 meV at 0 K and −107 meV at 300 K, with a slope of −0.147 meV/K.", "Halving that mesh moves the shifts at 0 and 300 K by 13 and 12 meV, and the slope by 0.01 meV/K.", "In VASP's runs for the vibrations, the gap between the wave vectors of the ground state's edges is 5.55 eV before any shift.", "The remaining notes are on the crystal's structure and ground state.", "The crystal lies 21 meV per atom above another structure of this formula, a measured one (COD 2300448) in space group R-3c."]}, "run_times": {"this_property": ["Our DFT code, r²SCAN single point, 8 runs (10 atoms): from 8 s (96 k-points) to 18 s (450 k-points) on 4 vCPUs, summing to 1.9 min.", "Our DFT code, r²SCAN DFPT permittivity and Born charges with their ground state (10 atoms, 96 k-points, further k-points of its own for the field's response): 11 s on 4 vCPUs (Intel Xeon 6975P-C).", "The learned potential PET-OMAD, relaxation, and quasi-harmonic phonons in supercells (10-atom unit cell): 6.4 min on 4 vCPUs (AMD EPYC).", "Our DFT code, r²SCAN single point with band energies, 7 runs (10 atoms, 96 k-points, bands at 86 k-points): 8 to 12 s each on 4 vCPUs, summing to 75 s.", "The learned potential PET-MAD, relaxation, and quasi-harmonic phonons in supercells (10-atom unit cell): 6.6 min on 4 vCPUs (AMD EPYC)."]}}